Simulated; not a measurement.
{"formula": "FeSn(PO4)2", "space_group": "P2_1/m", "property": "refractive index and optical absorption", "method": {"name": "r²SCAN+U by independent particles, moved to HSE06's gap, without excitons, local fields, phonons or spin–orbit coupling", "program": "dft", "known_error": "We have no test on magnets, and in our tests on 54 other crystals with direct gaps over 1.2 eV, it missed the refractive index measured below the gap by 3% on average."}, "notes": ["In a magnet one shift for all transitions is crude, and those within an ion's own shell, which colour many such crystals, are missing.", "The onsets share the error of HSE06's gap. In our tests on 44 magnetic insulators of 3d metals, HSE06 missed the measured gap, mostly an edge of absorption, by 0.7 eV on average, and was usually too wide.", "The remaining notes are on the crystal's structure and ground state.", "In our tests on oxides, the gap in r²SCAN with a U missed measured ones by 0.5 eV on average, and was about as often too wide as too narrow.", "r²SCAN+U can choose the wrong magnetic order, or give one to a crystal that really has none."], "values": {"refractive_index_at_long_wavelengths": 1.73, "electronic_permittivity": 3.0, "refractive_index_at_589_nm": 1.76, "refractive_index_at_589_nm_by_polarisation": {"along b": 1.75, "at 40° from c": 1.76, "at 39° from a": 1.78}, "birefringence_at_long_wavelengths": 0.021, "birefringence_at_589_nm": 0.028, "abbe_number": null, "onset_of_direct_absorption_at_1_per_μm_eV": 4.3, "onset_above_band_gap_eV": 2.05, "onset_of_direct_absorption_at_10_per_μm_eV": 5.92, "direct_absorption_at_589_nm_per_μm": 0, "efficiency_of_an_ideal_solar_cell_0.5_μm_thick_by_direct_absorption_percent": 4.5}, "structure": {"cell": {"a": 4.945, "b": 5.937, "c": 9.886, "beta": 91.1}, "sites": [["Fe", "2e", 0.0696, 0.25, 0.2262], ["Sn", "2e", 0.4319, 0.25, 0.7233], ["P", "2e", 0.6102, 0.25, 0.4117], ["P", "2e", 0.865, 0.25, 0.9091], ["O", "2e", 0.1643, 0.25, 0.8717], ["O", "2e", 0.3093, 0.25, 0.3898], ["O", "2e", 0.6823, 0.25, 0.5637], ["O", "2e", 0.8418, 0.25, 0.0598], ["O", "4f", 0.2911, 0.5503, 0.1618], ["O", "4f", 0.2476, 0.5443, 0.6567]], "relaxed_in": "r²SCAN+U (U = 2.5 eV on Fe)", "starting_structure": "a calculated one from the Materials Project"}, "ground_state": {"method": "r²SCAN+U", "program": "dft", "energy_above_hull_meV_per_atom": 29, "magnetic_order": "antiferromagnetic"}, "notes_on_the_results": {"notes": ["Every transition is moved up by 0.55 eV, which makes the least direct gap 2.25 eV, as in HSE06. That is also its band gap.", "The transition across r²SCAN+U's least direct gap is weak: its Kane energy 2|p|²/m is 0.03 eV, as a mean over polarisations. That is summed over the 2 transitions within about 0.03 eV of the lowest. No transition at that point up to 3.0 eV higher has a mean Kane energy of 1 eV.", "Direct absorption that is under 1 per μm, but can still matter in a thick piece, begins at the least direct gap of 2.25 eV.", "Some polarisation reaches 1 per μm at 3.39 eV, and each has done so by 4.69 eV. But they don't all reach it at once until 4.87 eV.", "Up to 9 eV, the mean ε₂, smoothed by 0.1 eV, has a peak of 1.4 at 6.7 eV.", "The mean index rises by 0.0199 from 656 to 486 nm, for an Abbe number of 38.1, which doesn't count, since the crystal absorbs at or near those wavelengths.", "Sunlight (AM1.5G) offers 9.8 mA/cm² above the band gap of 2.25 eV, of which a film 500 nm thick on a mirror, with no reflection at its front, absorbs 2.6. With only the radiative loss of a perfect absorber with that gap, a film's efficiency would be 4.5%."]}, "run_times": {"this_property": ["HSE06 single point with band energies (48 atoms, 18 k-points, bands at 6 k-points, spin-polarised): 77 s on 32 vCPUs (AMD EPYC).", "r²SCAN+U single point with independent-particle optics (48 atoms, 64 k-points, 327 bands, k·p interpolation between the k-points, spin-polarised): 3.8 min on 16 vCPUs (AMD EPYC).", "r²SCAN+U single point with independent-particle optics (48 atoms, 64 k-points, 1 k-point for the optics, 85 empty bands, spin-polarised): 2.1 min on 16 vCPUs (AMD EPYC).", "Together these used 2.3 vCPU-hours."]}}